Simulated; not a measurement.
{"step": "Ta(HF)(NH)F* → Ta(NH)F* + HF*", "face": "ε-TaN(10-11)", "about": "Part of a network of reactions for the thermal atomic layer deposition of TaN on itself. The slab was cut from the crystal at rev-vdW-DF2's lattice (a = 5.210, c = 2.913 Å), and is 9.2 Å thick, with its lowest 58% of atoms held and N outermost. In rev-vdW-DF2 it had the lowest surface energy of 12 endings with the film's own formula, of 4 low-index faces that aren't polar, each in its smallest cell. In rev-vdW-DF2's tests of this slab with Cl, CO and an adatom, a finer k-mesh than the energies' moved an energy of adsorption by up to 0.02 eV (0.7%), a wider cell (where the site was the same) by 0.006 eV (0.3%), and more held layers by 0.03 eV (1.1%), where the percentages are of those energies' mean size. Vibrations are taken on a rigid slab, so by the reduced mass the stretch of a bond to one of its N, other than H's, can be a quarter or more too low. The film is taken to be this form of the crystal, though it may grow in another, or be amorphous.", "method": "Plane-wave PAW DFT in our DFT code. rev-vdW-DF2 made the structures and vibrations, from starts that learned potentials proposed, and r²SCAN+rVV10, optB88-vdW and RPBE are single points on those structures. optB88-vdW is close kin to rev-vdW-DF2, so their agreement shows little, and RPBE has no dispersion, so it binds large fragments too weakly. A star marks what is adsorbed. Each fragment is alone in its cell on a clean face, where a film that grows is crowded and rough. Energies are electronic, with no zero-point energy unless they say so. The slab is Ta48N48, with its lowest 56 atoms held, in a cell of 1.12 nm² by 25 Å, with a dipole correction. Its k-mesh is 2×2 shifted for structures and 3×3 shifted for energies, which are extrapolated from a Gaussian smearing of 0.2 eV. Each energy had a search for lower electronic states. rev-vdW-DF2's also tested for a magnet, and the other methods have spin only where it found one. Wavenumbers are with the slab held still, so by the reduced mass the stretch of a bond to one of its atoms is too low, by up to about half where that atom is much the lighter. Reactants and products are each at their lowest found, and apart, from runs that aren't among those timed here. Atoms count as bonded within 1.22 times the sum of their covalent radii plus 0.1 Å, and hollows of different stacking aren't told apart.", "search": "The learned potential PET-MAD began 18 scans and 40 guesses with the bonds half made, and refined the lowest, which it also tried at 24 other places. Another learned potential climbed from 32 copies of the lowest tops. DFT tried 3 of the lowest paths, and a lower one may exist. Moves between sites and conformers are taken to be faster than the step. One calculator jumped between all these structures, which is the likely cause of any warning on its trajectory's energy.", "known_errors": ["Against 15 barriers of small molecules on Ru, Rh, Ir and NiAl, derived from measurements (three are those of functionals that match molecular beams, one of them RPBE), the mean absolute error was 0.41 eV (46% of the mean size) in rev-vdW-DF2, 0.50 (55%) in r²SCAN+rVV10, 0.35 (39%) in optB88-vdW and 0.16 (18%) in RPBE. On average rev-vdW-DF2 put the 7 from the gas 0.56 eV (77%) too low, the 5 splittings on the surface 0.29 eV (31%) too low and the 3 recombinations 0.28 eV (22%) too high. In rev-vdW-DF2, 29 differences between them of over 0.2 eV (0.87 on average) were 58% off, and 86% had the right sign. So rev-vdW-DF2 missed our pass mark (0.2 eV and 25%, with differences under 50% off and 85% right in sign). RPBE met it. Trends between faces are barely tested. No measured case had a halogen, a precursor or a large ligand, or was on Mo or a silicide.", "In all 26 whole reactions that were checked against tabulated enthalpies (of metal halides, carbonyls and RuO₄), all four methods put the way from the gaseous precursor to the film too far uphill, by a mean 1.6 to 1.9 eV a molecule (47% to 57% of the mean size). Their spread doesn't show this error, and how it's shared among the steps is unknown.", "A random 162 steps were searched again on PET-MAD alone, about three times as hard and from another seed. In rev-vdW-DF2 its top was over 0.1 eV lower (about 14% of a typical barrier) in 24, and that much higher in 11. Only 10 of the lower ones were converged saddles that lead to the products, and those were at most 0.5 eV lower.", "As a test of the program alone, VASP made r²SCAN+rVV10 single points on the same structures for 1099 steps of smaller fragments without spin. Its barriers differed from our DFT code's by a mean 0.004 eV (0.6% of their mean size), and by at most 0.03."], "outcome": "The top is a saddle that was converged on DFT's forces, with a negative curvature along its mode. DFT relaxations from its two sides gave the structures before and after it. Those could stop at 0.05 eV/Å, so either may be a shelf and no true minimum.", "top_above_the_reactants_eV": {"r²SCAN+rVV10": 0.47, "optB88-vdW": 0.36, "RPBE": 0.14}, "rates": {"about": "By transition-state theory, at kT/h over the highest in free energy of the top and the two sides, with no tunnelling, diffusion or count of equivalent paths. Where two fragments meet, a constant is per site, and is to be multiplied by both coverages. The adsorbate's atoms vibrate harmonically on a rigid slab, with imaginary modes and those under 50 cm⁻¹ raised to that, which understates the entropy of what is loosely bound.", "°C": [200, 300, 400], "forward": {"rev-vdW-DF2_zero_point_change_to_the_top_eV": 0.07, "rev-vdW-DF2_prefactor_over_the_top_at_300_°C_per_s": "1.8e+13", "log10_rate_constant_per_s": {"rev-vdW-DF2": [8.6, 9.5, 10.1], "r²SCAN+rVV10": [7.5, 8.5, 9.3], "optB88-vdW": [8.6, 9.5, 10.1], "RPBE": [11.1, 11.5, 11.8], "range": [3.6, 3.0, 2.5], "range_without_RPBE": [1.1, 1.0, 0.8]}}}, "in_rev-vdW-DF2": {"apart": {"Ta(HF)(NH)F*": "Ta to 2 N and 4 Ta; N to 2 Ta", "Ta(NH)F*": "Ta to 1 N and 4 Ta; N to 2 Ta"}, "along_the_path": {"before": {"eV_against_the_top_on_the_structures_mesh": -0.07, "parting_Ta1–F2_Å": 2.49, "bonded": "Ta to 2 N and 4 Ta; N to 2 Ta"}, "top": {"eV_against_the_top_on_the_structures_mesh": 0.0, "parting_Ta1–F2_Å": 3.42, "bonded": "Ta to 2 N and 4 Ta; N to 2 Ta"}, "after": {"eV_against_the_top_on_the_structures_mesh": -0.36, "parting_Ta1–F2_Å": 3.67, "bonded": "Ta to 2 N and 4 Ta; F to 1 Ta; N to 1 Ta"}}, "at_the_top": {"bonds_to_the_slab_Å": {"Ta1–N(s)": [1.98, 2.12], "Ta1–Ta(s)": [2.76, 3.17, 3.21, 3.31], "N5–Ta(s)": [2.12, 2.56]}, "own_bonds_Å": {"F2–H3": 0.94, "Ta1–F4": 1.93, "Ta1–N5": 2.01, "N5–H6": 1.02}, "bader_charge_e": 0.21, "bader_charges_e": {"Ta1": 1.99, "F2": -0.73, "H3": 0.71, "F4": -0.71, "N5": -1.44, "H6": 0.39}, "work_function_eV": {"clean": 4.28, "with_it": 4.42}, "d_band_centre_of_the_bonded_atoms_when_clean_eV": 0.95, "largest_move_of_a_slab_atom_Å": 0.19, "wavenumbers_cm-1": "25i 41 50 61 108 146 157 195 219 474 528 555 580 595 649 718 3410 3684", "structure_Å": "Ta1 0.00 0.00 1.06; F2 -1.35 -1.88 3.58; H3 -1.26 -0.94 3.58; F4 -0.69 0.54 2.77; N5 1.70 -1.07 0.98; H6 2.09 -1.61 1.76; Ta(s) -1.44 0.10 -1.30; Ta(s) 0.52 2.67 -0.83; Ta(s) 0.59 -2.55 -0.79; N(s) 0.63 0.62 -0.87; Ta(s) 2.76 0.02 -0.49; N(s) -1.00 -1.46 0.16"}}, "notes": ["HF* has no energy, as it relaxed to F* + H*."], "doubts": ["Some of these results are doubtful; see the notes after them."], "notes_on_the_results": {"doubts": ["No minimum was found for HF on this face, so the barrier leaves out the products. With HF as a gas they lie 0.48 eV above the reactants in rev-vdW-DF2, and 0.11 eV above this top, so freeing it takes at least that much more."]}, "run_times": ["a search for a fragment's poses with the learned potential PET-MAD (102 atoms): 665 s on 16 vCPUs (Intel Xeon).", "a search for a step's saddles with the learned potential PET-MAD (102 atoms): 1,758 s on 16 vCPUs (Intel Xeon).", "rev-vdW-DF2 search for a saddle and its ends in our DFT code, with the learned potential PET-MAD choosing the steps, 2 runs (102 atoms): 1,273 to 2,998 s each on 16 vCPUs (AMD EPYC, Intel Xeon).", "rev-vdW-DF2 relaxation of a slab in our DFT code (96 atoms): 72 s on 16 vCPUs (AMD EPYC).", "rev-vdW-DF2 single point on a slab in our DFT code, with a search for lower electronic states, 3 runs (96 to 102 atoms): 51 to 1,028 s each on 16 vCPUs (AMD EPYC, Intel Xeon).", "r²SCAN+rVV10 single point on a slab in our DFT code, with a search for lower electronic states, 2 runs (96 to 102 atoms): 311 to 514 s each on 16 vCPUs (AMD EPYC, Intel Xeon).", "optB88-vdW single point on a slab in our DFT code, with a search for lower electronic states, 2 runs (96 to 102 atoms): 78 to 103 s each on 16 vCPUs (AMD EPYC).", "RPBE single point on a slab in our DFT code, with a search for lower electronic states, 2 runs (96 to 102 atoms): 121 to 153 s each on 16 vCPUs (Intel Xeon).", "searches for saddles and their ends with a learned potential, and not DFT (102 atoms): 24 s on one shared H100.", "rev-vdW-DF2 force constants of an adsorbate by finite differences in our DFT code (102 atoms): 1,589 s on 16 vCPUs (Intel Xeon)."]}